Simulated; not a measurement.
{"property": "core-level binding energies and their shifts (XPS)", "surface": "hydroxylated monoclinic HfO₂(-111), with 2.3 terminal OH and 2.3 bridging OH per nm²", "species": "CH2F2 (difluoromethane), adsorbed whole. 1 of its F is bonded to 1 Hf of the surface.", "structure_from": "r²SCAN+rVV10 in our DFT code relaxed it, after a search with a learned potential. It's the lowest structure found in which the adsorbate stays whole, and its reactions, which may lead lower, weren't searched for. In that functional it lies at -0.77 eV from the clean slab and the free adsorbate.", "series": ["Core levels after adsorption of the fluoromethanes on hydroxylated monoclinic HfO₂(-111), with 2.3 terminal OH and 2.3 bridging OH per nm², changing the number of F", "Core levels after adsorption of compounds of C on hydroxylated monoclinic HfO₂(-111), with 2.3 terminal OH and 2.3 bridging OH per nm², changing the ligands", "Core levels after adsorption of CH2F2 on hydroxylated crystalline oxides, changing the oxide", "Core levels after adsorption of CH2F2 on the metals, nitrides and oxides that meet in selective deposition, changing the surface", "Core levels after adsorption of CH2F2 on monoclinic HfO₂(-111), changing how the surface is ended"], "slab": "The slab was cut from the bulk crystal, with 3 trilayers, of which the lowest is held. Water was split on it, at places that were sought with the learned potential PET-MAD and ranked in r²SCAN+rVV10. Its back has the same ending, which is held too. Here its cell has 14 H, 78 O, 36 Hf, C and 2 F in all, on 1.31 nm², which makes 0.76 of the added species per nm². A terminal OH can lean over to bridge two Hf at almost no change of energy, so an adsorbate can move it. On the like face of ZrO₂ every OH is bridging.", "definition": "A binding energy is the energy that takes one electron out of that atom's core shell, with the other electrons relaxed and the nuclei held, as in the main line of an X-ray photoelectron spectrum (XPS). It counts from the clean face's vacuum level, with the substrate's own lines held where they are on the clean face, as spectra are aligned in practice. A measured spectrum counts from the sample's Fermi level, and so lies several eV lower, so it's the distances between the lines here, the substrate's included, that compare with one. A shift is this line less the other, so that a positive one is a higher binding energy. Its initial-state part is the change in the depth of the shell's Kohn–Sham level without a hole, and its final-state part is the rest, which is negative where the hole is better screened. Satellites, multiplets and vibrations are left out.", "method": "Plane-wave PAW DFT in VASP 6.6.1, in r²SCAN, HSE06 and PBEsol, all on that one structure, with a cutoff of 450 eV, real-space projectors, Gaussian smearing of 0.05 eV, the Γ point, and the Coulomb kernel cut off across the vacuum. The PAW files are H, O, Hf_sv_GW, C and F. Each energy is the difference of two self-consistent total energies, with and without the hole (ΔSCF). The hole is spherical and has no spin, and the rest of the core is frozen. The runs have no spin. The electron leaves the slab. Our own classical correction turns the thin slab, with a hole in every cell, into a thick solid with one hole. It treats the hole as a charge in a layered dielectric (after Komsa and Pasquarello, Phys. Rev. Lett. 110, 095505, 2013), whose permittivity is the slab's own answer to a field in r²SCAN. With a hole the bands' fillings are held, with few or no empty bands, so VASP's warnings of too few bands and of their order are expected. The energy is minimised until a step gains under 3 meV, or for at most 16 steps (twice, if those still gain over 30), in PBEsol from the ground state's orbitals, and then in each other functional from the last one's. That aims at the state which grows out of the ground state, though where the hole pulls an empty level down, electrons can drift into it. Charges are Bader's, from critic2, and count the hole's own. They're only a rough guide to a shift, since a hole makes its atom's basin swell, and the border between two atoms of one element moves easily. So a species' gain of Bader electrons overstates what the hole draws from the slab, most of all where its atom is bonded to the surface. A bond here is a distance within about 0.4 Å of the sum of two covalent radii.", "scale": "The calculation gives only differences, so each functional is made to match one measured line of each element, which no shift depends on: F 1s at 694.31 eV in HF gas (as given by Beach, 1985); C 1s at 290.84 eV in CH4 gas (as given by Wang and Chong, 2025); Hf 4f7/2 at 14.2 eV from the Fermi level in hafnium (as given by the X-Ray Data Booklet), with HSE06 made to match r²SCAN on HfCl4 gas instead; O 1s at 539.9 eV in H2O gas (as given by Ozaki et al., 2016). ", "known_errors": "Our lab check was on OH, water and small molecules on oxides, half of them on TiO₂. r²SCAN missed 14 measured shifts between two lines of one element in one sample by 0.30 eV on average, or 11% of their mean size (HSE06 by 0.31 eV and PBEsol by 0.29 eV), and by 1.1 at most, and had the right sign in 14 of the 14 of 0.2 eV or more. It missed 4 distances between lines of unlike elements by 0.34 eV on average, or 0.16% (HSE06 by 0.26 eV and PBEsol by 0.53 eV), and by 0.5 at most. That met our own marks. It had no case like this one, with such a species on this sort of substrate, so these values' errors may be larger. A transition metal's own line in a compound is less sure: r²SCAN missed 6 measured shifts of Ti, Cr, Fe and Co between gases by 0.45 eV on average, or 18% (HSE06 by 0.30 eV). The scale of Hf is set in a metallic crystal, and carries over to other materials less well. On such scales r²SCAN's binding energies of gases were off from measurements by -0.1 to +0.1 eV for Sn, -1.2 to -0.3 eV for Ti, -1.1 to -0.3 eV for Cr, +0.3 to +0.4 eV for Fe and +0.2 to +0.9 eV for Co (at most 0.3%), and no other element was tested. A distance between such a line and another element's has that error too, and shifts between like compounds should be surer. On the molecules by which we chose the PAW files, r²SCAN's shifts differed on average from those of all-electron PySCF, whose whole core relaxes, by 0.03 eV for F (3%; 8 molecules; 0.01 eV in the final-state part alone), 0.05 eV for C (1%; 10 molecules; 0.03 eV in the final-state part alone), 0.04 eV for Hf (2%; 3 molecules; 0.25 eV in the final-state part alone) and 0.03 eV for O (2%; 8 molecules; 0.05 eV in the final-state part alone). In tests on a few insulators and semiconductors, a line moved by 0.03 eV on average and 0.16 at most with the holes twice as far apart, at the same coverage (21 holes, in PBEsol); by 0.03 eV on average and 0.10 at most with a thicker slab (9 holes, in PBEsol); by 0.01 eV on average and 0.08 at most with a finer k-mesh (15 holes, in PBEsol); by 0.03 eV on average and 0.13 at most with a cutoff of 600 eV and exact projectors (9 holes, in r²SCAN). Between our thin slabs of one compound, the distance of the substrate's own lines from each other varies by up to about 0.4 eV (0.7 in SrTiO₃). No shift of a surface species from a free molecule was checked against measurements, and such a one also has the error of the face's vacuum level. The lines are for this coverage, and include the field of the species in the other cells. In three PBEsol tests outside metals, a quarter of the coverage moved a line by 0.14 to 0.37 eV, or 14 to 27% of the species' change to the vacuum level. A line also depends on its structure: bonds 0.02 Å shorter moved one molecule's Hf 4f by 0.22 eV.", "substrate": {"about": "Its own lines are of a hole on one atom near the clean slab's middle, which is only 5 Å under its outermost atoms, moved by their initial-state shifts to the mean of that element's atoms there.", "binding_energy_eV": {"Hf 4f7/2": {"r²SCAN": 21.33, "HSE06": 21.31, "PBEsol": 20.97}, "O 1s": {"r²SCAN": 535.2, "HSE06": 535.2, "PBEsol": 535.35}}, "standard_deviation_of_those_atoms'_levels_in_r²SCAN_eV": {"Hf": 0.05, "O": 0.21}, "electronic_permittivity_in_the_slab's_middle_in_r²SCAN": 4.5, "change_of_the_vacuum_level_from_the_clean_face's_in_r²SCAN_eV": -0.2}, "lines": [{"line": "F 1s", "atom": "F1", "which_is": "F in CH2F2, bonded to C, and to Hf of the surface", "atoms_like_it_with_itself": 1, "bond_lengths_ang": {"C": [1.4], "surface Hf": [2.37]}, "height_over_the_clean_face's_outermost_heavy_atom_ang": 0.5, "binding_energy_eV": {"r²SCAN": 693.0, "HSE06": 692.98, "PBEsol": 692.94}, "shifts": [{"from": "free CH2F2's F bonded to C", "eV": {"r²SCAN": -0.72, "HSE06": -0.72, "PBEsol": -0.82}, "initial-state_part_in_r²SCAN_eV": 1.17, "final-state_part_in_r²SCAN_eV": -1.89}], "in_r²SCAN": {"bader_charge_without_and_with_the_hole_e": [-0.68, 0.03], "species'_gain_of_bader_electrons_with_the_hole": 0.1, "correction_for_the_hole's_images_already_included_eV": 2.62}}, {"line": "C 1s", "atom": "C2", "which_is": "C in CH2F2, bonded to 2 H and 2 F", "atoms_like_it_with_itself": 1, "bond_lengths_ang": {"H": [1.09, 1.09], "F": [1.35, 1.4]}, "height_over_the_clean_face's_outermost_heavy_atom_ang": 1.3, "doubt": "Its energy was slow to settle, probably as electrons drifted into a level that the hole pulls down. So every functional's value may include some or all of that transfer, and a measured line may be split, or lie higher. ", "binding_energy_eV": {"r²SCAN": 295.19, "HSE06": 295.35, "PBEsol": 294.95}, "shifts": [{"from": "free CH2F2's C bonded to 2 H and 2 F", "eV": {"r²SCAN": -1.16, "HSE06": -1.09, "PBEsol": -1.26}, "initial-state_part_in_r²SCAN_eV": 0.36, "final-state_part_in_r²SCAN_eV": -1.52}], "in_r²SCAN": {"bader_charge_without_and_with_the_hole_e": [1.07, 0.21], "species'_gain_of_bader_electrons_with_the_hole": 0.15, "correction_for_the_hole's_images_already_included_eV": 2.71}}, {"line": "F 1s", "atom": "F3", "which_is": "F in CH2F2, bonded to C", "atoms_like_it_with_itself": 1, "bond_lengths_ang": {"C": [1.35]}, "height_over_the_clean_face's_outermost_heavy_atom_ang": 1.9, "binding_energy_eV": {"r²SCAN": 693.11, "HSE06": 693.1, "PBEsol": 693.07}, "shifts": [{"from": "free CH2F2's F bonded to C", "eV": {"r²SCAN": -0.61, "HSE06": -0.6, "PBEsol": -0.69}, "initial-state_part_in_r²SCAN_eV": 0.71, "final-state_part_in_r²SCAN_eV": -1.32}], "in_r²SCAN": {"bader_charge_without_and_with_the_hole_e": [-0.67, 0.07], "species'_gain_of_bader_electrons_with_the_hole": 0.09, "correction_for_the_hole's_images_already_included_eV": 2.79}}, {"line": "Hf 4f7/2", "atom": "Hf4", "which_is": "surface Hf bonded to 6 O, and to F of the species", "atoms_like_it_with_itself": 1, "bond_lengths_ang": {"O": [2.01, 2.12, 2.13, 2.13, 2.17, 2.23], "species F": [2.37]}, "height_over_the_clean_face's_outermost_heavy_atom_ang": -1.9, "binding_energy_eV": {"r²SCAN": 21.56, "HSE06": 21.56, "PBEsol": 21.2}, "shifts": [{"from": "the substrate's own line", "eV": {"r²SCAN": 0.23, "HSE06": 0.25, "PBEsol": 0.23}, "initial-state_part_in_r²SCAN_eV": 0.14, "final-state_part_in_r²SCAN_eV": 0.09}], "in_r²SCAN": {"bader_charge_without_and_with_the_hole_e": [2.65, 2.8], "correction_for_the_hole's_images_already_included_eV": 2.24}}], "agreement_of_the_functionals": {"shifts_whose_sign_they_agree_on": 4, "shifts_whose_sign_they_disagree_on": 0, "their_mean_span": "0.10 eV, or 15% of the shifts' mean size"}, "clean_face's_top_atoms'_binding_energies_in_r²SCAN_eV": ["Hf bonded to 7 O, 1.9 Å deep: 21.28", "Hf bonded to 7 O, 2.2 Å deep: 21.59", "Hf bonded to 6 O, 1.9 Å deep: 21.52"], "structure": {"about": "In Å, with z along the outward normal. The atoms with lines are numbered, and the rest of the species and the slab's nearest atoms follow.", "cell_ang": [[11.87, 0.0, 0.0], [-4.945, 11.033, 0.0], [0.0, 0.0, 23.0]], "atoms": ["F1 0.00 0.00 0.00", "C2 0.73 0.92 0.77", "F3 -0.18 1.72 1.37", "Hf4 -0.26 0.09 -2.36", "H 1.35 1.50 0.10", "H 1.26 0.32 1.52", "O -0.19 -0.12 -4.35", "O 1.77 0.67 -2.22", "O 0.86 -1.72 -2.45", "O -1.50 -1.50 -1.67", "O -0.67 2.15 -1.83", "O -2.31 0.54 -3.11", "O 1.94 3.27 -1.12", "H -2.24 1.86 0.08", "H 2.46 4.03 -0.73", "O 2.59 -1.70 -0.46", "Hf 3.00 2.25 -2.73", "Hf 2.85 -1.18 -2.42", "H 3.42 -1.79 0.02", "Hf -1.97 0.68 -5.22", "O -3.02 1.89 -0.48", "Hf -3.28 -1.45 -2.71", "Hf -0.40 -3.33 -2.19", "Hf -2.75 2.49 -2.40", "Hf 0.26 4.04 -2.19"]}, "run_times": ["the ground state of a slab in VASP, in PBEsol and then r²SCAN and then HSE06, with its answer to a field (131 atoms): 3,456 s on 16 vCPUs (AMD EPYC).", "a core hole of a slab in VASP, in PBEsol and then r²SCAN and then HSE06, 4 runs (131 atoms): 1,794 to 2,548 s each on 16 vCPUs (AMD EPYC, Intel Xeon)."]}